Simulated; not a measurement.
{"formula": "B4C", "space_group": "Cm", "property": "relaxed structure and ground state", "method": {"name": "r²SCAN+D4", "program": "dft", "in_general": "The crystal is relaxed with density functional theory in a plane-wave PAW code, using r²SCAN+D4, with spin. That is r²SCAN, a meta-GGA functional, with the D4 correction for dispersion forces. DFT starts from a learned potential's guess (PET-MAD or PET-OMat) where that lies near the starting structure, and from the starting structure too where the guess goes far. A few collinear magnetic orders are tried wherever a moment survives, and the relaxation keeps the starting symmetry unless such an order lowers it. All this is at 0 K, for perfectly ordered crystals, without zero-point energy, spin–orbit coupling or a Hubbard U. D4 adds an attraction between pairs of atoms, whose strength goes by their elements, their numbers of neighbours and their estimated charges, and a term for triples. For many elements the pairs' strength can change abruptly with the number of neighbours, which put steps of up to 40 meV per atom in the energies of their measured crystals as we scaled the cells. Such steps turned up with Be, Na, Mg, K, Ca, Cr, Mn, Fe, Co, Ni, Rb, Sr, Tc, Ru, Pd, In, Sn, Cs, Ba, Eu, Re, Os, Tl and Pb, though seldom with some of them. Smaller ones, of up to about 7 meV per atom, also turned up with some of the other elements, most often Mo and W.", "caveats": ["Real boron carbide has mostly B₁₁C icosahedra and C–B–C chains, and is rhombohedral because the C takes different places in different icosahedra. In this ordered monoclinic model it always takes the same."]}, "structure": {"cell": {"a": 8.738, "b": 5.588, "c": 5.042, "beta": 118.88}, "sites": [["B", "2a", 0, 0, 0], ["B", "2a", 0.1853, 0, 0.657], ["B", "2a", 0.3836, 0, 0.6315], ["B", "2a", 0.6941, 0, 0.81], ["B", "4b", 0.0249, 0.1623, 0.3242], ["B", "4b", 0.1326, 0.2564, 0.1192], ["B", "4b", 0.2513, 0.2539, 0.5139], ["B", "4b", 0.3569, 0.1608, 0.3043], ["C", "2a", 0.1965, 0, 0.9946], ["C", "2a", 0.5729, 0, 0.9246], ["C", "2a", 0.8173, 0, 0.7007]], "relaxed_in": "r²SCAN+D4", "starting_structure": "a calculated one from the Materials Project", "before_relaxation": {"space_group": "Cm", "cell": {"a": 8.755, "b": 5.594, "c": 5.046, "beta": 118.8}, "sites": [["B", "2a", 0, 0, 0], ["B", "2a", 0.1852, 0, 0.6566], ["B", "2a", 0.3833, 0, 0.631], ["B", "2a", 0.6939, 0, 0.8082], ["B", "4b", 0.0248, 0.1625, 0.3239], ["B", "4b", 0.1327, 0.2569, 0.1184], ["B", "4b", 0.2509, 0.2544, 0.5141], ["B", "4b", 0.3566, 0.161, 0.3039], ["C", "2a", 0.1964, 0, 0.9943], ["C", "2a", 0.5729, 0, 0.9228], ["C", "2a", 0.8176, 0, 0.7012]]}}, "values": {"volume_Å3_per_atom": 7.18, "density_g_per_cm3": 2.55, "formation_energy_eV_per_atom": -0.128, "band_gap_eV": 3.22, "least_direct_gap_eV": 3.5, "magnetic_order": "none"}, "notes_on_the_results": {"notes": ["Relaxed B₄C: space group Cm, 15 atoms in the primitive cell, 7.18 Å³ per atom, 2.55 g/cm³", "Neighbours: B1 and B6 have 2 C at 1.58 to 1.76 Å and 4 B at 1.74 to 1.80 Å. B2, B3 and B7 have 1 C at 1.60 to 1.66 Å and 5 B at 1.74 to 1.83 Å. B4 has 2 C at 1.43 Å (179° apart). B5 has 6 B at 1.73 to 1.83 Å. B8 has 5 B at 1.73 to 1.80 Å and 1 C at 1.76 Å. C1 has 6 B (1 at 1.66, 1 at 1.73 and 4 at 1.76 Å). C2 and C3 have 4 B at 1.43 to 1.61 Å.", "Formation energy: −0.128 eV per atom, from α-rhombohedral B (space group R-3m) and graphite (space group P6_3/mmc).", "Magnetism: no moments survive from a start with parallel spins.", "Band gap (r²SCAN+D4): 3.22 eV, indirect, from the zone-boundary point k = (1, 0, 0) to the zone-boundary point k = (1, 0, −0.5). The least direct gap is 3.50 eV, at the zone-boundary point k = (0, 0, 0.5). Here k is in the reciprocal axes of the conventional cell."]}, "run_times": {"this_calculation": ["The learned potential PET-MAD, first guess at the structure, which DFT may not use (15 atoms): 10 s on 4 vCPUs (AMD EPYC).", "r²SCAN+D4 single point (15 atoms, 80 k-points, spin-polarised): 20 s on 4 vCPUs (Intel Xeon).", "r²SCAN+D4 single point (15 atoms, 392 k-points): 4 s on 16 vCPUs (Intel Xeon).", "r²SCAN+D4 relaxation (15 atoms, 80 k-points, 7 steps): 29 s on 4 vCPUs (Intel Xeon).", "r²SCAN+D4 single point with band energies (15 atoms, 80 k-points, bands at 151 k-points): 11 s on 16 vCPUs (Intel Xeon).", "r²SCAN+D4 single point with band energies (15 atoms, 80 k-points, bands at 22 k-points): 6 s on 4 vCPUs (Intel Xeon).", "Together these used 8.3 vCPU-minutes."]}}